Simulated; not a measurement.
{"formula": "Pd6Ag5Ga", "space_group": "Immm", "property": "optical response and colour of a metal", "method": {"name": "r²SCAN", "program": "dft", "known_error": "In our tests on 21 metals, its reflectance near 633 nm missed the measured one by 4 percentage points in the median, but by 19 to 28 in copper, TiN and AuAl₂, and in an earlier test by 38 in VN."}, "notes": ["The spectrum is that of independent particles, without local fields or spin–orbit coupling. The free electrons' damping isn't calculated, but taken as 0.1 eV. The transitions between bands are smeared by 0.1 eV, and their lifetimes, which would smooth peaks and dips, are left out.", "A reflectance is a flat surface's at normal incidence, and the colour is that of its mirror reflection in daylight. They and ε are means over polarisations. The film is free-standing and has that mean ε, and the sunlight is AM1.5G. The sphere is far smaller than the wavelength, and a value for a range is a mean over photon energy.", "r²SCAN puts the filled d bands of Ag too high, so any transitions from them begin too low, in a true metal by some tenths of an eV.", "The lowest plasmon is taken as the first energy at which ε₁ rises through zero with an ε₂ under 2, or under 5 if that zero is sharp."], "structure": {"cell": {"a": 4.367, "b": 6.731, "c": 12.912}, "sites": [["Pd", "4g", 0, 0.2835, 0], ["Pd", "8l", 0, 0.2296, 0.3433], ["Ag", "2b", 0, 0.5, 0.5], ["Ag", "4i", 0, 0, 0.1595], ["Ag", "4j", 0.5, 0, 0.3152], ["Ga", "2c", 0.5, 0.5, 0]], "relaxed_in": "r²SCAN", "starting_structure": "a calculated one from the Alexandria database"}, "values": {"unscreened_plasma_energy_of_free_electrons_eV": 5.45, "least_unscreened_plasma_energy_over_polarisations_eV": 5.34, "polarisation_of_plasmon_and_onset": "none, as they are those of the mean ε", "lowest_plasmon_eV": null, "interband_onset_eV": null, "reflectance_percent": {"450 nm": 54, "550 nm": 60, "633 nm": 62, "650 nm": 62}, "permittivity_at_633_nm": {"ε1": -7.9, "ε2": 18}, "interband_ε2": {"0.5 eV": 47, "0.75 eV": 24, "1 eV": 23, "1.25 eV": 25, "1.5 eV": 24, "2 eV": 17, "3 eV": 9.0, "5 eV": 4.6}, "plasmonic_quality_−ε1/ε2_at_633_nm": 0.44, "colour_CIELAB": {"L*": 82, "a*": 0, "b*": 6, "C*": 6}, "sunlight_absorbed_by_an_opaque_piece_percent": 36, "daylight_through_a_10_nm_film_percent": 28, "width_of_hyperbolic_range_eV": 0.0, "absorption_of_a_small_sphere_in_water_um2_per_um3": {"400 to 700 nm": 22, "700 to 1350 nm": 5.4}, "mean_interband_ε2_from_800_to_2500_nm": 27}, "ground_state": {"method": "r²SCAN", "program": "dft", "energy_above_hull_meV_per_atom": 6, "magnetic_order": "none"}, "notes_on_the_results": {"notes": ["The free electrons' plasma energy is 5.45 eV (5.3 along a, 5.5 along b and 5.5 along c). The mean ε₁ first rises through zero at 6.31 eV, but with an ε₂ of 3.0 that is too damped to count as a plasmon. With such a loss a zero counts only if its width is under a fifth of its energy, and this one's width is 4.42 eV. The mean ε has no plasmon up to 24 eV.", "The mean ε₂ of the transitions between bands is already over 1 at 0.3 eV, the lowest energy that is looked at, so no onset is given.", "At 633 nm, depending on the polarisation, it reflects 64% along a, 58% along b and 63% along c, a contrast of 6 points.", "The absorption of a small sphere of it in water has no strong, clear peak between 0.5 and 5 eV, but rises to 91 μm² per μm³ by 5 eV. The sphere's plasmon needs ε₁ near −3.5 and a small ε₂."]}, "run_times": {"this_property": ["r²SCAN single point with independent-particle optics (12 atoms, 320 k-points, 160-point k-mesh for the optics, 198 bands, k·p interpolation between the k-points): 3.2 min on 4 vCPUs (AMD EPYC)."]}}